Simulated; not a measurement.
{"material": "amorphous Si₃N₄", "defect": "Y in place of Si", "method": "These results are calculated by density functional theory, in the hybrid HSE06 unless a key names another functional. The film is modelled by 6 periodic cells, with no surface, which were chosen from 32 for a low energy, a wide gap and few dangling bonds. First learned NEP potentials quenched them from the melt at about 20 K/ps and a chosen density, with springs against gas molecules, and the learned PET-MAD-S 1.6 annealed those. r²SCAN then aged each by keeping whichever of over 100 local disturbances lowered it, and r²SCAN+rVV10 relaxed it to zero stress. Plain r²SCAN then relaxed its atoms once more. Each site is a random Si atom of a cell. The film only relaxes about the defect, and isn't melted or annealed with it, so an impurity that was there during growth may be bonded otherwise. Our plane-wave PAW DFT code relaxed each charge at fixed volume and spin, first in r²SCAN (500 eV) from distorted starts and from the neighbouring charges' structures, and then in HSE06 (450 eV) from the best of those, at Γ. Spin–orbit coupling and zero-point motion are left out. Charged cells have Kumagai and Oba's correction, and vertical levels that of Gake et al., both in our own code, with the film's dielectric constants from perturbation theory in r²SCAN, at Γ in one to three of its cells.", "known_error": "In our tests, mostly on vacancies, H and main-group guests in oxides and nitrides, a site's thermodynamic level in HSE06 moved by 0.05 eV in VASP at the same structures (root mean square), by 0.2 in a cell four times as large, and by 0.2 with 60% more starts, which moved a mean of six sites by 0.1. Most hardly moved, and a few by 1 eV or more. Those starts moved HSE06's vertical levels by 0.4 eV, and formation energies in both HSE06 and r²SCAN by 0.2, apart from two sites in Si₃N₄. Where we compared them, HSE06's gaps of such cells lay from about 1.5 eV under measured ones (SiO₂ and AlN) to about 1 over (Nb₂O₅), so whether a level near an edge is in a real film's gap isn't settled.", "check_against_measurements": "We found no measured level of an identified defect in an amorphous nitride. In HSE06, eleven vertical levels in amorphous oxides were 0.9 eV from measured absorption, photoemission and detrapping energies (root mean square), which misses our bar of 0.6, though an absorption also has the attraction that these leave out. The error in a change was 1.2 eV, against 2.1 for predicting none. HSE06's thermodynamic levels in two silicate glasses failed against redox potentials in melts: under 80% of pairs were in order, and changes were worse than predicting none. A melt compensates each charge and these cells don't, and the errors follow the defect's charge, by about 1 eV for each unit.", "definitions": "A level is the Fermi level at which two relaxed charges are equal in energy, whatever barrier lies between them. A vertical level keeps the atoms of its first charge, and has no attraction between electron and hole. Each method's edges are its own highest filled and lowest empty levels of the same cell with nothing added. They can be tail states, and they and the film's own traps can lie on the miscoordinated atoms that a fast quench leaves. U is the level at which a charge gains an electron less that at which it loses one. It is given only at sites where every carrier is on or beside the defect, and the spin on the Y changes in both steps with no bond between anions made or broken, so its mean needn't be the difference of the mean levels. A carrier counts as spread if under about half of it lies in a sphere of 15 atoms' volume. So small a cell can't hold a shallow, hydrogen-like state. A state with no unpaired electron is spin-restricted. Each method has its own state of each charge, which is the lowest that it found, except that one with a spread carrier has to be 0.7 eV lower to count, and one with a carrier trapped elsewhere 0.5 eV. Charges that weren't tried can be lower, as the film itself can trap further carriers. A bond is any contact within 0.45 Å of the covalent radii's sum that no third atom bridges at over 80°. Formation energies have the Fermi level at the method's own valence edge, and exchange atoms with hcp Y and Si. They leave out what the glass itself gained, where undoing the defect shows a gain. If the Y held all the change, its formal valence would be the charge plus 4. An atom's spin or share is that in its Voronoi cell.", "charges_tried": ["0", "−1"], "site": "4 of 6", "place_angstrom": [4.85, 3.74, 5.55], "bonds_of_the_Si_that_was_there_in_r2scan": "N at 1.67, N at 1.68, N at 1.71, N at 1.86 Å", "the_host_cells_atoms_by_number_of_bonds_in_r2scan": {"N": {"2": 3, "3": 56, "4": 5}, "Si": {"4": 46, "5": 2}}, "structure_before_relaxing_made_from_the_r2scan_host": {"lattice_angstrom": [[10.895, -0.11, -0.23], [-0.111, 10.593, 0.037], [-0.231, 0.037, 10.568]], "positions_angstrom": {"N1": [8.18, 4.23, 0.93], "N2": [6.52, 0.1, 9.46], "N3": [7.82, 9.2, 4.79], "N4": [3.16, 2.53, 0.58], "N5": [0.16, 4.86, 8.09], "N6": [5.73, 0.32, 6.84], "N7": [5.23, 3.56, 2.25], "N8": [5.9, 0.13, 4.06], "N9": [1.57, 10.33, 7.78], "N10": [7.11, 6.58, 0.59], "N11": [5.29, 4.15, 7.15], "N12": [2.09, 9.65, 10.44], "N13": [7.27, 9.54, 2.02], "N14": [4.32, 7.58, 6.56], "N15": [3.23, 3.65, 5.17], "N16": [2.48, 4.24, 2.72], "N17": [7.47, 2.34, 8.16], "N18": [1.25, 0.19, 2.22], "N19": [9.86, 2.35, 6.88], "N20": [9.54, 6.27, 9.98], "N21": [8.59, 1.46, 0.4], "N22": [4.88, 6.47, 9.06], "N23": [1.02, 7.09, 6.51], "N24": [9.58, 3.28, 4.01], "N25": [4.81, 5.26, 4.49], "N26": [6.9, 1.74, 2.34], "N27": [1.92, 1.7, 6.45], "N28": [6.91, 8.38, 7.76], "N29": [8.71, 10.39, 7.96], "N30": [4.51, 9.2, 8.72], "N31": [4.66, 8.19, 0.63], "N32": [4.71, 6.1, 1.79], "N33": [8.92, 7.16, 2.11], "N34": [7.29, 5.13, 8.63], "N35": [2.18, 9.92, 4.8], "N36": [9.76, 3.53, 9.56], "N37": [10.87, 2.75, 1.55], "N38": [7.17, 5.26, 3.31], "N39": [8.37, 8.78, 10.25], "N40": [5.85, 2.62, 10.38], "N41": [7.79, 4.11, 5.99], "N42": [1.22, 1.8, 4.05], "N43": [1.27, 2.48, 8.97], "N44": [5.33, 8.03, 3.6], "N45": [9.33, 7.93, 6.5], "N46": [3.6, 4.05, 9.38], "N47": [-0.28, 8.82, 8.97], "N48": [2.66, 8.55, 2.48], "N49": [1.31, 4.8, 0.21], "N50": [10.42, 10.21, 5.78], "N51": [2.99, 6.85, 4.39], "N52": [9.47, 0.51, 3.03], "N53": [5.72, 2.46, 4.88], "N54": [2.82, 5.52, 7.28], "N55": [0.02, 5.5, 2.73], "N56": [2.38, 7.81, 8.79], "N57": [3.78, 1.49, 3.0], "N58": [8.13, 1.24, 5.53], "N59": [3.88, 1.31, 8.79], "N60": [9.49, 5.95, 4.81], "N61": [0.95, 4.51, 5.32], "N62": [0.29, 7.95, 4.06], "N63": [0.25, 8.2, 1.18], "N64": [6.75, 6.78, 5.57], "Si65": [7.53, 9.54, 8.91], "Si66": [2.08, 3.61, 10.06], "Si67": [6.29, 0.96, 5.51], "Si68": [5.5, 5.11, 2.94], "Si69": [5.27, 7.87, 7.98], "Si70": [10.62, 7.15, 2.35], "Si71": [8.03, 5.71, 1.96], "Si72": [4.94, 7.01, 5.02], "Si73": [5.34, 6.65, 0.23], "Si74": [1.35, 0.1, 6.06], "Si75": [7.65, 8.09, 6.18], "Si76": [7.79, 5.53, 4.99], "Si77": [4.2, 5.05, 8.19], "Si78": [5.13, 0.16, 8.33], "Si79": [10.46, 7.28, 5.35], "Si80": [6.63, 3.06, 1.33], "Si81": [-0.21, 3.17, 8.38], "Si82": [8.1, 0.59, 1.91], "Si83": [1.75, 2.88, 5.28], "Si84": [2.38, 0.58, 3.5], "Si85": [2.02, 8.28, 4.08], "Si86": [7.11, 1.65, 9.69], "Si87": [3.44, 8.7, 9.91], "Si88": [10.62, 5.05, 9.49], "Si89": [6.99, 3.97, 7.55], "Si90": [8.9, 2.9, 5.45], "Si91": [9.89, 9.35, 7.28], "Si92": [9.53, 2.9, 0.5], "Si93": [7.93, 5.56, 10.0], "Si94": [7.91, 8.21, 1.15], "Si95": [9.12, -0.08, 4.68], "Si96": [0.98, 4.37, 1.87], "Si97": [1.35, 9.15, 8.96], "Si98": [4.19, 7.75, 2.26], "Si99": [2.68, 7.22, 7.19], "Si100": [3.54, 2.98, 2.14], "Si101": [11.0, 1.32, 2.58], "Si102": [2.93, 5.1, 4.26], "Si103": [5.48, 1.63, 3.37], "Si104": [6.51, 9.3, 3.63], "Si105": [1.56, 9.36, 1.39], "Si106": [1.18, 5.39, 6.84], "Si107": [2.27, 1.35, 8.1], "Si108": [10.42, 4.69, 4.07], "Si109": [8.53, 1.32, 7.27], "Si110": [9.9, 7.98, 10.1], "Si111": [4.21, 2.55, 9.93], "Y112": [4.85, 3.74, 5.55]}}, "gap_in_hse06_ev": 4.14, "gap_in_r2scan_ev": 3.26, "levels": [{"charges": "0/−1", "above_valence_edge_in_hse06_ev": 0.82, "below_conduction_edge_in_hse06_ev": 3.32, "above_valence_edge_in_r2scan_ev": 0.35, "notes_on_hse06": ["Here the spin changes on the atoms beside the Y, and hardly on the Y itself."]}], "vertical_levels": [{"from_charge": "0", "to_charge": "−1", "above_valence_edge_in_hse06_ev": 1.9, "below_conduction_edge_in_hse06_ev": 2.24}], "states_in_hse06": [{"charge": "0", "unpaired_electrons": 1, "carriers": "on or beside the defect", "lowest_of_the_charges_tried_at_fermi_levels": "below 0.82 eV", "formation_energy_in_r2scan_ev": 1.6, "bonds_of_the_added_Y": "N at 2.13, N at 2.15, N at 2.28, N at 2.39, N at 2.52, N at 2.69 Å", "atoms_with_most_spin": [{"atom": "N15", "spin": 0.58, "from_the_added_atom_angstrom": 2.3, "bonds": "Si at 1.68, Si at 1.71, Y at 2.28 Å"}, {"atom": "N61", "spin": 0.26, "from_the_added_atom_angstrom": 4.2, "bonds": "Si at 1.74, Si at 1.76, Si at 1.79 Å"}], "other_minima": [{"uncorrected_energy_over_this_in_hse06_ev": 0.13, "unpaired_electrons": 1}], "unpaired_electrons_tried_in_either_method": [1], "starts": {"HSE06": 3, "r²SCAN": 8}, "largest_force_ev_per_angstrom": 0.02, "relaxed_positions_of_atoms_that_moved_over_0.15_angstrom": {"N6": [5.56, 0.58, 6.77], "N11": [5.33, 4.15, 7.48], "N15": [2.86, 3.87, 5.19], "N34": [7.52, 5.25, 8.55], "N61": [0.67, 4.38, 5.59], "Si83": [1.51, 2.88, 5.29], "Si102": [3.06, 5.2, 4.15], "Y112": [4.36, 2.6, 6.35]}}, {"charge": "−1", "unpaired_electrons": 0, "lowest_of_the_charges_tried_at_fermi_levels": "above 0.82 eV", "formation_energy_in_r2scan_ev": 1.95, "correction_included_in_hse06_ev": 0.03, "bonds_of_the_added_Y": "N at 2.14, N at 2.15, N at 2.17, N at 2.42, N at 2.54, N at 2.70 Å", "unpaired_electrons_tried_in_either_method": [0], "starts": {"HSE06": 1, "r²SCAN": 7}, "largest_force_ev_per_angstrom": 0.041, "relaxed_positions_of_atoms_that_moved_over_0.15_angstrom": {"N6": [5.58, 0.53, 6.77], "N11": [5.33, 4.15, 7.48], "N15": [3.01, 3.72, 5.13], "N34": [7.52, 5.25, 8.55], "N53": [5.84, 2.4, 4.8], "N61": [0.63, 4.38, 5.57], "Si67": [6.4, 0.92, 5.41], "Si83": [1.58, 2.94, 5.29], "Si102": [3.11, 5.11, 4.22], "Y112": [4.37, 2.58, 6.34]}}]}